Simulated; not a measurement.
{"formula": "Ti3RhAl2C", "space_group": "Fd-3m", "property": "relaxed structure and formation energy", "method": {"name": "r²SCAN", "program": "dft", "known_error": "On alloys and other crystals with few anions or none in our tests, it missed measured formation enthalpies by 0.05 eV per atom and volumes by 1.5% on average. Its competing phases and elements may have used any of our builds. Put on one zero, their energies agreed within 0.13 meV per atom in nine of ten, but about one magnetic run in fifty ended in another state."}, "notes": ["A learned potential took the relaxation's first steps, and DFT finished it. No distortion of lower symmetry was looked for, except any that an order of spins or orbitals brings, so the crystal may be unstable against one.", "The hull is built from a list of measured and predicted phases of these elements, in the same method. Most of those were relaxed by a learned potential and then loosely by DFT, which in a few left the potential's cell as it was.", "In our tests the cohesive energies of 22 transition metals missed by 0.4 eV per atom on average, and a compound carries its elements' errors in proportion.", "The states at the Fermi level are averaged over about 0.1 eV.", "Our list of phases has no other structure of this formula, so none was compared."], "values": {"formation_energy_eV_per_atom": -0.867, "energy_above_hull_meV_per_atom": 0, "cohesive_energy_eV_per_atom": 5.77, "band_gap_eV": 0.0, "states_at_fermi_level_per_eV_per_atom": 0.55, "unenhanced_sommerfeld_coefficient_mJ_per_K2_per_mol_of_atoms": 1.3, "density_g_per_cm3": 5.38, "volume_Å3_per_atom": 13.79, "magnetic_order": "none", "dimensions_of_bonding": 3, "is_polar": false, "nearest_neighbours_Å": {"Ti–C": 2.16, "Rh–Al": 2.51}, "neighbours": {"Ti": "2 C at 2.16 Å (142° apart), 4 Al (2 at 2.72 and 2 at 2.99 Å), 2 Rh at 2.99 Å and 8 Ti (4 at 3.04 and 4 at 3.07 Å)", "Rh": "6 Al at 2.51 Å and 6 Ti at 2.99 Å [icosahedron]", "Al": "3 Rh at 2.51 Å, 6 Ti (3 at 2.72 and 3 at 2.99 Å) and 3 Al at 2.76 Å", "C": "6 Ti at 2.16 Å [CTi₆ octahedron]"}, "lowest_mixture_of_other_formulas": [{"formula": "Ti3AlC2", "space_group": "P6_3/mmc", "share_of_atoms": 0.398, "formation_energy_eV_per_atom": -0.883, "structure_is_from": "the Materials Project"}, {"formula": "Ti13Rh8Al9", "space_group": "R3m", "share_of_atoms": 0.357, "formation_energy_eV_per_atom": -0.801, "structure_is_by_analogy": true}, {"formula": "Ti8Rh7Al15", "space_group": "Imm2", "share_of_atoms": 0.204, "formation_energy_eV_per_atom": -0.83, "structure_is_from": "the Materials Project"}, {"formula": "Ti2AlC", "space_group": "P6_3/mmc", "share_of_atoms": 0.041, "formation_energy_eV_per_atom": -0.792, "structure_is_from": "the Materials Project"}], "energy_above_that_mixture_meV_per_atom": -28}, "structure": {"origin_choice": 2, "cell": {"a": 11.559}, "sites": [["Ti", "48f", 0.4391, 0.125, 0.125], ["Rh", "16c", 0, 0, 0], ["Al", "32e", 0.2095, 0.2095, 0.2095], ["C", "16d", 0.5, 0.5, 0.5]], "relaxed_in": "r²SCAN", "before_relaxation": {"source": "a guess, made by putting other elements into another crystal's structure, and relaxing or resizing it with learned potentials", "space_group": "Fd-3m", "origin_choice": 2, "cell": {"a": 11.54}, "sites": [["Ti", "48f", 0.4359, 0.125, 0.125], ["Rh", "16c", 0, 0, 0], ["Al", "32e", 0.2094, 0.2094, 0.2094], ["C", "16d", 0.5, 0.5, 0.5]]}}, "notes_on_the_results": {"notes": ["The formation energy is relative to ω-Ti (lower in r²SCAN than its usual form), fcc Rh, fcc Al and graphite.", "The relaxed crystal is itself among the listed phases, one built by analogy with a form of Ti₃NiAl₂C.", "No lower state came from starting with parallel or opposed spins."]}, "run_times": {"relaxation_and_ground_state": ["The learned potential PET-MAD, first guess at the structure, which DFT may not use (28 atoms): 8 s on 4 vCPUs (Intel Xeon).", "r²SCAN single point, 4 runs (28 atoms): from 13 s (5×5×5 k-mesh, light settings) to 25 s (6×6×6 k-mesh) on 4 vCPUs (AMD EPYC), summing to 73 s.", "r²SCAN single point, 9 runs (spin-polarised, light settings): from 9 s (28 atoms, 5×5×5 k-mesh) to 29 s (56 atoms, 54 k-points) on 16 vCPUs (AMD EPYC), summing to 2.2 min.", "r²SCAN relaxation (28 atoms, 5×5×5 k-mesh, 5 steps): 9 s on 16 vCPUs (AMD EPYC).", "r²SCAN single point with band energies (28 atoms, 5×5×5 k-mesh, bands at 29 k-points): 11 s on 16 vCPUs (AMD EPYC).", "Together these used 46 vCPU-minutes."]}}